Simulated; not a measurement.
{"formula": "BiFe2I8", "space_group": "Cm", "property": "orbital make-up of the electronic states", "method": {"name": "r²SCAN+U+rVV10 (U = 2.5 eV on Fe), with Löwdin's projections of the states", "program": "our DFT code", "known_error": "In our tests on eleven compounds of Cr to Ni, VASP's U, which acts on other orbitals than our DFT code's, gave the d states 1 to 9 points more of the valence edge, in one made the lowest empty state another band's, and moved the d states' centre up by up to 0.4 eV and the anion's p down by up to 0.6 in the five where those were compared, while another choice of orbitals often changes a share by 10 to 60% of itself."}, "notes": ["Our DFT code projects the states on free atoms' orbitals, made orthogonal by Löwdin's method, and our own script averages over energy, so counts and shares are approximate.", "A shell's centre is the mean energy of the middle 80% of its filled states, over all its element's atoms, and its marks are the means around their 10% and 90% points. Its count includes its share of the bonds, so a formally empty shell has one too.", "Energies are from the valence-band top, and states are counted down to −12 eV, or −17 for Bi 6s, Bi 6p and I 5p. A shell may have gaps between its marks, so its centre is a mean and needn't be a level. Weight in a distant band can pull a mark far out, and the centre too.", "The U lowers the filled states of the shell that it acts on and raises the empty ones, so these figures depend on its size.", "The shares of the highest filled and the lowest empty state are means over any states that are degenerate with them. Those within 0.3 eV can differ, since a flatter band nearby can outweigh that state.", "The rest of the states lies in shells that aren't named, such as most elements' outer s, or in no orbital, as between the atoms. Most metals' empty p shells aren't projected on, so their neighbours' counts and shares take in part of that weight.", "These states are calculated without spin–orbit coupling, which would split Bi 6p and I 5p.", "The remaining notes are on the crystal's structure and ground state.", "In our tests on five chlorides and bromides, the gap in r²SCAN with a U was up to 1.5 eV too narrow.", "With spin–orbit coupling a gap in r²SCAN+U+rVV10 is usually too narrow, so it needn't be nearer the real one than the gap without.", "r²SCAN+U+rVV10 can choose the wrong magnetic order, or give one to a crystal that really has none.", "With a U, an order of the d orbitals can distort a crystal far more than it really does."], "caution": "The crystal's structure or ground state is in some doubt; see the notes after the results.", "values": {"filled_shells": {"Bi 6s": {"electrons_per_atom": 2.0, "centre_eV": -10.59, "lower_mark_eV": -13.2, "upper_mark_eV": -4.9}, "Bi 6p": {"electrons_per_atom": 2.3, "centre_eV": null, "lower_mark_eV": null, "upper_mark_eV": -2.0}, "Fe 3d": {"electrons_per_atom": 6.2, "centre_eV": -4.77, "lower_mark_eV": -6.6, "upper_mark_eV": -1.1}, "I 5p": {"electrons_per_atom": 5.3, "centre_eV": -1.76, "lower_mark_eV": -3.6, "upper_mark_eV": -0.4}}, "shares_within_0.3_eV_of_the_valence_band_top_percent": {"I 5p": 86, "Fe 3d": 12, "Bi 6s": 1, "the rest": 1}, "shares_within_0.3_eV_of_the_conduction_band_bottom_percent": {"Fe 3d": 66, "I 5p": 30, "Bi 6p": 1, "the rest": 3}, "shares_of_the_highest_filled_state_percent": {"I 5p": 94, "Fe 3d": 5, "the rest": 1}, "shares_of_the_lowest_empty_state_percent": {"Fe 3d": 66, "I 5p": 30, "Bi 6p": 1, "the rest": 3}}, "structure": {"cell": {"a": 14.969, "b": 8.525, "c": 7.004, "beta": 92.92}, "sites": [["Bi", "2a", 0, 0, 0], ["Fe", "2a", 0.1764, 0, 0.6259], ["Fe", "2a", 0.8183, 0, 0.3905], ["I", "2a", 0.1728, 0, 0.2441], ["I", "2a", 0.3384, 0, 0.7568], ["I", "2a", 0.6579, 0, 0.2688], ["I", "2a", 0.8129, 0, 0.7578], ["I", "4b", 0.0783, 0.2448, 0.7507], ["I", "4b", 0.4045, 0.2578, 0.269]], "relaxed_in": "r²SCAN+U+rVV10 (U = 2.5 eV on Fe)", "starting_structure": "a calculated one from the Alexandria database"}, "ground_state": {"method": "r²SCAN+U+rVV10", "program": "our DFT code", "energy_above_hull_meV_per_atom": 84, "magnetic_order": "antiferromagnetic"}, "notes_on_the_results": {"notes": ["Part of Bi 6p lies far down, among the s bands, which pull its lower mark down to −10.4 eV, and can pull its centre too, which comes out at −3.92 eV, so neither is given as a value.", "The remaining notes are on the crystal's structure and ground state.", "The crystal's relaxation began in space group C2/m with 11 atoms in the primitive cell, and didn't keep that symmetry.", "The electrons with a U may settle in several states, and this is the lowest that a search found in this cell.", "The ground state's band edges weren't searched for again with spin–orbit coupling, so its gap with that may be too wide."]}, "run_times": {"this_property": ["Our DFT code, r²SCAN+U+rVV10 single point with density of states (22 atoms, 36 k-points, 224-point k-mesh for the density of states, spin-polarised): 14 min on 16 vCPUs (Intel Xeon)."]}}